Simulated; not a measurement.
{"material": "amorphous Zn₀.₇Zr₀.₃O₁.₃ on Si", "family": "amorphous insulators on silicon, germanium and other cubic channels", "design": {"channel": "Si", "host": "Zn", "guest": "Zr", "share": 0.3, "nitrogen": 0}, "what": "one cell of amorphous Zn₀.₇Zr₀.₃O₁.₃", "formula": "Zn37Zr16O69", "method": "Quenched from the melt with the learned potential PET-MAD, which also gave the vibrations, and relaxed with its cell in r²SCAN (our DFT code). The gap with vibrations is from one snapshot, so its difference from the gap at rest is noisy. A gap is at Γ. It passes over one filled level for every 20 anions, and up to as many empty ones that are spread over fewer than ten atoms. The optical permittivity is from r²SCAN in VASP.", "check_against_measurements": {"summary": "This method failed its check, against internal photoemission from one group on 12 channels and photoemission from seven groups on silicon. Between channels, a change in the insulator's conduction edge over the channel's valence edge was 0.68 eV off (root mean square), where 0.5 was allowed and predicting no change gives 0.70. A change of insulator was 0.69 eV off for electrons, against 0.64, and 0.87 for holes, against 0.92. Without silica, both were about twice as far off as predicting no change. Against internal photoemission, the conduction edges of insulators other than silica lay 0.5 eV too low on silicon, on average, and 0.5 eV too high on germanium. Barriers for holes were 0.7 eV too high on average, and Al₂O₃'s and HfO₂'s on silicon 0.9 to 2.3 eV too high. Nine of the alloy channels weren't compared, SiGe among them. The channel's gap, which the barrier for electrons subtracts, is unchecked, as are the density, the permittivity and the bonds.", "properties": {}}, "caveats": ["By our own rule, a cell is partly crystallised if its cations' strongest Bragg peak is over half a perfect crystal's. Glassy ones have 0.15 to 0.4 of it, and some lie between.", "The hybrid's gaps of these glasses can miss those of real films by about 2 eV either way. Silica's is 9.9 eV against a measured 8.9 (Afanas'ev and Stesmans, 2000)."], "quench_ps": 15.3, "partly_crystallised": false, "density_g_cm3": 5.482, "optical_permittivity_zz": 4.203, "gap_ev": {"r2scan": 2.648, "hse06": 3.831, "dielectric_dependent_pbe0": 4.448, "dielectric_dependent_pbe0_with_vibrations": 4.246}, "cations": {"Zn": {"anions_around": 4.162, "median_bond_angstrom": 1.988}, "Zr": {"anions_around": 6.188, "median_bond_angstrom": 2.114}}, "largest_force_left_ev_angstrom": 0.037, "structure_from_learned_potential": {"lattice_angstrom": [[11.483, 0.0, 0.0], [0.0, 11.483, 0.0], [0.0, 0.0, 11.483]], "sites_fractional": [["O", 0.2042, 0.2045, 0.3643], ["O", 0.0086, 0.1277, 0.701], ["O", 0.0419, 0.4505, 0.2979], ["O", 0.1558, 0.7089, 0.5184], ["Zn", 0.4625, 0.4112, 0.5825], ["O", 0.154, 0.581, 0.0868], ["Zn", 0.1696, 0.1193, 0.7479], ["O", 0.6198, 0.4805, 0.5924], ["Zn", 0.1342, 0.0708, 0.2515], ["O", 0.7558, 0.9976, 0.726], ["O", 0.8186, 0.5468, 0.4151], ["O", 0.8923, 0.8768, 0.1197], ["Zn", 0.5463, 0.8185, 0.5547], ["O", 0.8597, 0.2718, 0.3624], ["Zn", 0.3438, 0.191, 0.0343], ["O", 0.1891, 0.9014, 0.2655], ["Zn", 0.8763, 0.5776, 0.7558], ["Zn", 0.2781, 0.3316, 0.8318], ["Zn", 0.0757, 0.4359, 0.9299], ["Zn", 0.775, 0.9992, 0.1051], ["Zr", 0.4772, 0.693, 0.2658], ["Zr", 0.0011, 0.3029, 0.7107], ["Zn", 0.5216, 0.3672, 0.8661], ["Zn", 0.1145, 0.5797, 0.3857], ["O", 0.2449, 0.4981, 0.9011], ["Zn", 0.3412, 0.4657, 0.3331], ["Zr", 0.7138, 0.2334, 0.2885], ["O", 0.0555, 0.7144, 0.2939], ["Zn", 0.6111, 0.1783, 0.0511], ["O", 0.1694, 0.3558, 0.688], ["O", 0.0709, 0.1902, 0.1491], ["Zn", 0.3574, 0.5613, 0.788], ["O", 0.8801, 0.2697, 0.8582], ["O", 0.8715, 0.057, 0.9673], ["Zr", 0.1979, 0.7397, 0.1795], ["O", 0.8323, 0.0741, 0.5145], ["Zn", 0.8138, 0.9621, 0.3865], ["Zn", 0.6122, 0.6058, 0.7123], ["O", 0.0313, 0.2941, 0.5204], ["O", 0.6137, 0.7363, 0.0192], ["O", 0.5249, 0.232, 0.1933], ["O", 0.4947, 0.0406, 0.644], ["Zn", 0.998, 0.5178, 0.1492], ["Zn", 0.5503, 0.5807, 0.0052], ["O", 0.3965, 0.3387, 0.9847], ["O", 0.3505, 0.8194, 0.6106], ["O", 0.0597, 0.807, 0.818], ["O", 0.8896, 0.4309, 0.6601], ["O", 0.3999, 0.0431, 0.3907], ["O", 0.4271, 0.3277, 0.7293], ["O", 0.7776, 0.5299, 0.8871], ["Zn", 0.78, 0.6739, 0.9875], ["Zr", 0.3328, 0.6614, 0.4997], ["O", 0.0031, 0.0184, 0.3564], ["O", 0.277, 0.1587, 0.6084], ["O", 0.106, 0.7964, 0.0344], ["O", 0.3988, 0.903, 0.9159], ["Zr", 0.143, 0.6698, 0.9097], ["O", 0.8608, 0.6169, 0.1328], ["Zr", 0.9982, 0.183, 0.9913], ["Zn", 0.8903, 0.7519, 0.2308], ["Zn", 0.6381, 0.5247, 0.4257], ["Zr", 0.6609, 0.0868, 0.5754], ["O", 0.6955, 0.225, 0.6742], ["Zr", 0.5147, 0.8733, 0.0435], ["Zr", 0.057, 0.8596, 0.4135], ["Zn", 0.9212, 0.4151, 0.4229], ["O", 0.6507, 0.9231, 0.4825], ["O", 0.6608, 0.4676, 0.0751], ["O", 0.1842, 0.9396, 0.5076], ["O", 0.607, 0.1626, 0.4213], ["O", 0.6418, 0.6609, 0.2857], ["O", 0.7795, 0.6824, 0.6634], ["O", 0.8313, 0.8029, 0.8929], ["Zr", 0.213, 0.3093, 0.5208], ["O", 0.3189, 0.099, 0.1681], ["Zn", 0.912, 0.9981, 0.6476], ["Zn", 0.4229, 0.1611, 0.734], ["Zn", 0.8255, 0.6889, 0.5041], ["Zn", 0.7373, 0.8295, 0.7549], ["O", 0.4457, 0.5467, 0.1421], ["O", 0.6546, 0.4035, 0.3036], ["O", 0.3927, 0.3163, 0.4529], ["Zn", 0.3515, 0.946, 0.25], ["Zn", 0.5833, 0.9911, 0.3402], ["O", 0.2272, 0.4808, 0.4673], ["Zn", 0.7419, 0.5385, 0.2263], ["O", 0.5699, 0.7744, 0.7157], ["O", 0.0216, 0.5688, 0.8416], ["Zn", 0.2539, 0.9847, 0.9098], ["O", 0.8733, 0.8062, 0.3923], ["O", 0.2838, 0.6477, 0.3105], ["O", 0.6484, 0.2659, 0.9104], ["Zn", 0.76, 0.1452, 0.8231], ["Zr", 0.3868, 0.2066, 0.3111], ["O", 0.7645, 0.2443, 0.1145], ["Zn", 0.737, 0.3765, 0.6399], ["O", 0.1053, 0.2755, 0.8795], ["O", 0.2369, 0.9645, 0.7328], ["Zr", 0.7837, 0.3783, 0.9806], ["O", 0.994, 0.8641, 0.5898], ["O", 0.9582, 0.3848, 0.0425], ["Zr", 0.1536, 0.8241, 0.6671], ["O", 0.2663, 0.7127, 0.7926], ["Zn", 0.5352, 0.4038, 0.1748], ["O", 0.6182, 0.0126, 0.0294], ["Zr", 0.3364, 0.9999, 0.5542], ["O", 0.5128, 0.8905, 0.225], ["Zn", 0.9617, 0.1598, 0.441], ["O", 0.5181, 0.5397, 0.846], ["O", 0.3954, 0.5654, 0.628], ["Zn", 0.4133, 0.8176, 0.7727], ["Zn", 0.3082, 0.4671, 0.0684], ["O", 0.365, 0.7729, 0.1241], ["O", 0.4652, 0.5563, 0.4001], ["O", 0.2982, 0.3573, 0.2133], ["Zr", 0.9668, 0.8953, 0.9597], ["O", 0.7333, 0.0452, 0.262], ["O", 0.0964, 0.0336, 0.9486], ["O", 0.3115, 0.1482, 0.8661], ["O", 0.4466, 0.7789, 0.4216], ["Zn", 0.1294, 0.3164, 0.2451]]}, "structure_after_r2scan": {"lattice_angstrom": [[11.515, 0.033, -0.031], [0.033, 11.449, 0.056], [-0.031, 0.056, 11.448]], "sites_fractional": [["O", 0.2015, 0.2044, 0.3631], ["O", 0.0092, 0.1284, 0.7041], ["O", 0.0415, 0.4535, 0.3017], ["O", 0.1563, 0.7074, 0.5169], ["Zn", 0.4631, 0.4111, 0.5794], ["O", 0.1522, 0.5823, 0.0869], ["Zn", 0.1715, 0.1174, 0.7422], ["O", 0.6203, 0.4795, 0.595], ["Zn", 0.1322, 0.0702, 0.2497], ["O", 0.7588, 0.9937, 0.7273], ["O", 0.8201, 0.5487, 0.415], ["O", 0.8961, 0.8831, 0.1198], ["Zn", 0.5526, 0.8124, 0.555], ["O", 0.8632, 0.2734, 0.3614], ["Zn", 0.3415, 0.188, 0.0275], ["O", 0.1898, 0.9031, 0.2624], ["Zn", 0.8756, 0.5746, 0.7533], ["Zn", 0.2783, 0.3321, 0.8303], ["Zn", 0.0754, 0.436, 0.9362], ["Zn", 0.7742, 0.0024, 0.1036], ["Zr", 0.4772, 0.6946, 0.2664], ["Zr", 0.0028, 0.3035, 0.7128], ["Zn", 0.5216, 0.366, 0.8631], ["Zn", 0.1132, 0.5816, 0.3899], ["O", 0.2431, 0.4985, 0.9026], ["Zn", 0.3389, 0.4688, 0.3299], ["Zr", 0.7161, 0.2329, 0.2918], ["O", 0.0573, 0.7164, 0.2923], ["Zn", 0.6083, 0.1817, 0.0543], ["O", 0.172, 0.3532, 0.6875], ["O", 0.0703, 0.1919, 0.1481], ["Zn", 0.3558, 0.5621, 0.7888], ["O", 0.8805, 0.2732, 0.8584], ["O", 0.8685, 0.0594, 0.9623], ["Zr", 0.198, 0.7403, 0.1777], ["O", 0.8339, 0.0747, 0.5157], ["Zn", 0.8134, 0.9634, 0.3874], ["Zn", 0.6145, 0.6025, 0.7179], ["O", 0.0327, 0.293, 0.5217], ["O", 0.6127, 0.7368, 0.0199], ["O", 0.5243, 0.2364, 0.1968], ["O", 0.4944, 0.0366, 0.6436], ["Zn", 0.9974, 0.5203, 0.1515], ["Zn", 0.5496, 0.5808, 0.0065], ["O", 0.3955, 0.336, 0.9809], ["O", 0.3492, 0.8175, 0.6098], ["O", 0.0572, 0.8071, 0.8159], ["O", 0.8902, 0.4291, 0.6551], ["O", 0.4016, 0.0436, 0.3868], ["O", 0.4279, 0.326, 0.7267], ["O", 0.7705, 0.5298, 0.8819], ["Zn", 0.7769, 0.6704, 0.9872], ["Zr", 0.3341, 0.6604, 0.4999], ["O", 0.0022, 0.0196, 0.3555], ["O", 0.2787, 0.1556, 0.6048], ["O", 0.1062, 0.7979, 0.0319], ["O", 0.3973, 0.9019, 0.9154], ["Zr", 0.1397, 0.6692, 0.9082], ["O", 0.8606, 0.6201, 0.1339], ["Zr", 0.9981, 0.1828, 0.9902], ["Zn", 0.8917, 0.7553, 0.2287], ["Zn", 0.638, 0.5262, 0.4288], ["Zr", 0.6623, 0.0829, 0.5788], ["O", 0.6947, 0.221, 0.6788], ["Zr", 0.5148, 0.8749, 0.0427], ["Zr", 0.0573, 0.8606, 0.4116], ["Zn", 0.9217, 0.4155, 0.4287], ["O", 0.653, 0.9211, 0.4834], ["O", 0.665, 0.4718, 0.0795], ["O", 0.1853, 0.9393, 0.5052], ["O", 0.6129, 0.1617, 0.4255], ["O", 0.6408, 0.6599, 0.288], ["O", 0.7797, 0.6825, 0.6615], ["O", 0.8301, 0.8011, 0.8956], ["Zr", 0.2138, 0.3086, 0.5196], ["O", 0.3191, 0.1002, 0.1642], ["Zn", 0.9138, 0.9973, 0.6485], ["Zn", 0.4225, 0.1595, 0.73], ["Zn", 0.8264, 0.6917, 0.5027], ["Zn", 0.7367, 0.8264, 0.7558], ["O", 0.4456, 0.546, 0.1432], ["O", 0.6575, 0.4034, 0.3088], ["O", 0.392, 0.3142, 0.4504], ["Zn", 0.3516, 0.9472, 0.2454], ["Zn", 0.5816, 0.9917, 0.3415], ["O", 0.2292, 0.4809, 0.468], ["Zn", 0.7474, 0.5401, 0.2333], ["O", 0.57, 0.7716, 0.718], ["O", 0.0191, 0.5664, 0.8424], ["Zn", 0.2508, 0.9819, 0.9091], ["O", 0.875, 0.8075, 0.3903], ["O", 0.2862, 0.6498, 0.311], ["O", 0.6492, 0.268, 0.9124], ["Zn", 0.762, 0.1426, 0.8274], ["Zr", 0.3823, 0.2094, 0.3065], ["O", 0.7632, 0.2443, 0.1164], ["Zn", 0.737, 0.3727, 0.6425], ["O", 0.1045, 0.2787, 0.8821], ["O", 0.2367, 0.9616, 0.7322], ["Zr", 0.7822, 0.3789, 0.9818], ["O", 0.9949, 0.8635, 0.5872], ["O", 0.9545, 0.3878, 0.0456], ["Zr", 0.1541, 0.8231, 0.6657], ["O", 0.2641, 0.7122, 0.7926], ["Zn", 0.5407, 0.4082, 0.1807], ["O", 0.616, 0.0157, 0.0287], ["Zr", 0.3386, 0.9969, 0.5497], ["O", 0.5128, 0.8899, 0.2249], ["Zn", 0.9629, 0.1598, 0.4419], ["O", 0.5152, 0.5394, 0.8485], ["O", 0.3959, 0.5635, 0.629], ["Zn", 0.4134, 0.8189, 0.7712], ["Zn", 0.3107, 0.4648, 0.0666], ["O", 0.3646, 0.7748, 0.1237], ["O", 0.4643, 0.5544, 0.4013], ["O", 0.2935, 0.3592, 0.2123], ["Zr", 0.9653, 0.8955, 0.9575], ["O", 0.7307, 0.0447, 0.2615], ["O", 0.0945, 0.0336, 0.9485], ["O", 0.3092, 0.1467, 0.8612], ["O", 0.4505, 0.7779, 0.424], ["Zn", 0.1241, 0.3178, 0.2461]]}, "run_times": ["r²SCAN and HSE06 on the channel's crystal in our DFT code (8 atoms): 26 s on 16 vCPUs (Intel Xeon).", "melt, quench and vibrations of the glass with PET-MAD, 6 runs (122 atoms): 2,888 to 3,012 s each on 4 vCPUs (AMD EPYC).", "r²SCAN relaxation of the glass in our DFT code, 6 runs (122 atoms): 126 to 508 s each on 16 vCPUs (AMD EPYC).", "levels of the glass in our DFT code, once with HSE06 and twice with dielectric-dependent PBE0, 6 runs (122 atoms): 383 to 909 s each on 16 vCPUs (AMD EPYC, Intel Xeon).", "melt and quench of the insulator on the channel with PET-MAD, 10 runs (242 atoms): 646 to 1,428 s each on 16 vCPUs (AMD EPYC, Intel Xeon).", "r²SCAN relaxation of the stack in our DFT code, 10 runs (242 atoms): 159 to 606 s each on 16 vCPUs (AMD EPYC, Intel Xeon)."]}